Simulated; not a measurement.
{"formula": "Bi3ScO6", "space_group": "R-3", "property": "point defect", "of": {"defect": "interstitial Sc"}, "method": {"name": "HSE06 supercell at one k-point, with the atoms held where r²SCAN left them after a search in PBEsol, and corrected for its size", "program": "VASP 6.6.1, with our DFT code for the band gap and the permittivities, and pydefect 0.10.1 for the correction"}, "notes": ["Charges from +3 to +1 were calculated, in a supercell of 60 atoms whose images lie 10.2 Å apart. There, at one mean-value k-point, away from Γ, VASP relaxed eight defect structures with PBEsol, and then, with r²SCAN, the best at each charge that the defect held. A relaxation stops, often at its first step in the second functional, once it is predicted to gain under 4 meV more in the first or 8 meV in the second, and that gain is counted. One that runs out of steps may have up to 50 meV left. The size correction (after Kumagai and Oba) uses a static permittivity of 19 to 36 by axis.", "Where Sc has a partly filled d or f shell, its levels are less sure, since its structures and spins come from semilocal functionals, and a hybrid too can misplace such a shell.", "Only its likeliest places were calculated, so a lower one may have been missed. Only the nearest neighbours are listed, so longer bonds may be left out.", "In such a compound of Bi, HSE06's gap may be too wide as well as too narrow, and the levels' depths err with it.", "The remaining notes are on the crystal's structure and ground state.", "With spin–orbit coupling a gap in r²SCAN is usually too narrow, so it needn't be nearer the real one than the gap without."], "caution": "Some of these results are doubtful; see the notes after them.", "structure": {"cell": {"a": 10.219, "c": 10.647}, "sites": [["Bi", "18f", 0.0488, 0.2577, 0.2023], ["Sc", "3a", 0, 0, 0], ["Sc", "3b", 0, 0, 0.5], ["O", "18f", 0.0213, 0.1723, 0.8767], ["O", "18f", 0.0533, 0.1965, 0.3928]], "relaxed_in": "r²SCAN", "starting_structure": "a calculated one from the Alexandria database"}, "values": {"host_band_gap_eV": 3.46, "stable_charges": null, "transition_levels": [{"charges": "+3/+1", "above_valence_band_eV": 2.15, "below_conduction_band_eV": 1.31}, {"charges": "+1/0", "above_valence_band_eV": null, "below_conduction_band_eV": null}]}, "ground_state": {"method": "r²SCAN", "program": "our DFT code", "energy_above_hull_meV_per_atom": 59, "magnetic_order": "none"}, "notes_on_the_results": {"notes": ["VASP then ran HSE06 on three of the defect's structures and on the perfect cell, with the atoms held. Those are the states that were stable in r²SCAN or might become so, with any other spin that lay lowest in PBEsol but that neither of the two could hold, and the hybrid hasn't tested any other charge. The valence-band top is the perfect cell's highest level, moved by r²SCAN's step from its k-point to the true top, and the gap of 3.5 eV is HSE06's by our DFT code. These values leave out spin–orbit coupling, which narrows the ground state's gap by 0.24 eV.", "The study in r²SCAN has these doubts. No charge more negative than +1 was calculated. The defect may rearrange again to take more carriers, so which of those are stable isn't known. The hybrid ran only on its structures, so a level beside a charge of 0 isn't settled here either.", "As the Fermi level rises through the gap, the defect's charge seems to go from +3 to +1, then 0. (+3/+1) lies 2.15 eV above the valence-band top and 1.31 eV below the conduction-band bottom. It takes more than one electron at once (negative U), and there the charge +2 lies 0.33 eV higher. (+1/0) isn't settled: at a charge of 0, its electron might trap itself in so polar a crystal, and no distortion that would trap it was calculated. It isn't known whether the defect can turn negative.", "Counting from the valence-band top, the study from r²SCAN's energies, in the same gap, has (+3/+1) at 2.20 eV; (+1/0) not settled. Not all of that study's levels are settled.", "At a charge of +3, it has 6 O at 2.07 to 2.18 Å. At a charge of +1, it has 5 O at 1.99 to 2.20 Å, and one Bi atom has moved 1.3 Å away from it.", "The remaining notes are on the crystal's structure and ground state.", "Without spin–orbit coupling, a wide gap in r²SCAN of an oxide of Bi is typically within about 10% of the measured edge of absorption."], "on_the_method": {"known_error": "This sort of defect wasn't checked systematically, but donors' levels deeper than 0.1 eV were 0.3 eV from measured ones on average, and anion vacancies' 0.5 eV."}}, "run_times": {"this_property": ["Our DFT code, r²SCAN single point (20 atoms, 54 k-points): 15 s on 4 vCPUs (Intel Xeon 6975P-C).", "Our DFT code, HSE06 single point with band energies (20 atoms, 54 k-points, bands at 1 k-point): 1.8 min on 16 vCPUs (AMD EPYC).", "Our DFT code, r²SCAN single point with band energies (20 atoms, 81 k-points, bands at 4 k-points): 17 s on 4 vCPUs (AMD EPYC).", "Our DFT code, r²SCAN DFPT Γ-point phonons, permittivity and Born charges with their ground state (20 atoms, 54 k-points, further k-points of its own for the field's response): 67 s on 16 vCPUs (AMD EPYC).", "pydefect, finite-size charge corrections, 14 runs: 2 to 3 s each on 4 vCPUs, summing to 34 s.", "Its runs, timed or not, include those on the perfect crystal, and the semilocal search for the defect's structures."]}}